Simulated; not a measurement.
{"title": "First ligand exchange, on hydroxylated hexagonal La₂O₃(0001), with 10.0 OH per nm²: ZrCp(NMe₂)₃ binds at O–H and loses NMe₂ as HNMe₂", "sort": "first ligand exchange", "process": "Steps of this sort occur in a precursor's half-cycle of atomic layer deposition. These molecules and this surface are one of many combinations that were calculated for comparison, and need not be a working process.", "equation": "O–H* + ZrCp(NMe₂)₃ → O–Zr(C₅H₅)(NMe₂)₂* + HNMe₂", "notation": "A star marks what is bound to the surface. Cp is cyclopentadienyl and NMe₂ is dimethylamido.", "surface": "hydroxylated hexagonal La₂O₃(0001), with 10.0 OH per nm²", "molecules": ["ZrCp(NMe₂)₃, (cyclopentadienyl)tris(dimethylamido)zirconium", "HNMe₂, dimethylamine"], "series": [{"series": "on several surfaces: ZrCp(NMe₂)₃ binds at X–H and loses NMe₂ as HNMe₂", "what_changes": "the surface", "here": "hydroxylated hexagonal La₂O₃(0001), with 10.0 OH per nm²"}, {"series": "on hydroxylated hexagonal La₂O₃(0001), with 10.0 OH per nm²: M(C₅H₅)(NMe₂)₃ binds at O–H and loses NMe₂ as HNMe₂", "what_changes": "the central atom M", "here": "Zr"}, {"series": "on hydroxylated hexagonal La₂O₃(0001), with 10.0 OH per nm²: a precursor of Zr binds at O–H and loses NMe₂ as HNMe₂", "what_changes": "the rest of the precursor", "here": "ZrCp(NMe₂)₃"}, {"series": "on hydroxylated hexagonal La₂O₃(0001), with 10.0 OH per nm²: ZrCp(NMe₂)₃ loses one NMe₂ after another, the first as it arrives from the gas", "what_changes": "the number of ligands already lost", "here": 0}], "method": {"slab": "The slab was cut from the bulk crystal, with 2 layers of five planes, of which the lowest is held. Water was split on it, at places that were sought with the learned potential PET-MAD and ranked in r²SCAN+rVV10. Its top layer is an oxyhydroxide, with one OH in twelve buried. Its back is bare and relaxed. The cell has r²SCAN+rVV10's own lattice constants. The ending has many forms. This is the lowest that a search found in this cell, and an adsorbate may bring about a lower one. For this record DFT relaxed all but the 45 held atoms of the slab's 108 (La₃₆H₁₂O₆₀), in a periodic cell of 11.79 by 11.79 Å at 120° (1.20 nm²) that is 30 Å high.", "dft": "Plane-wave PAW DFT in our DFT code, with a cutoff of 540 eV (around which the plane waves fade out), the Γ point alone, Gaussian smearing of 0.01 eV and a dipole correction. Each gas is one molecule in a box, at the same cutoff. Structures were converged on r²SCAN+rVV10's own forces, to 0.03 eV/Å unless a doubt says otherwise, by our optimiser, in which a learned potential only chooses the next point. Each energy is then a single point with a search for lower electronic states, magnetic ones included. The values in HSE06-D3(BJ), rev-vdW-DF2, RPBE and ωB97M-V are such single points on r²SCAN+rVV10's structures, and not those methods' own minima or saddles. RPBE has no dispersion term, so can put a state that dispersion binds, as it does a large adsorbed molecule, far too high.", "search": "Paths were searched with the potential PET-MAD (PET-MAD-S 1.6, learned from r²SCAN without spin), with D3(BJ) added. From 32 choices of reacting atoms it relaxed 224 poses with the bonds half made, tried to climb from 32 of them to saddles, and drove the bonds from 20 other starts, and found 43 paths, repeats included. The choices were of these sorts: at an OH bonded to two La, with that group's own hydrogen; at an OH bonded to three La, with that group's own hydrogen; at an OH bonded to three La, with the proton of a neighbour, an OH bonded to two La; at an OH bonded to two La, with the proton of a neighbour, an OH bonded to three La; at an OH bonded to three La, with that group's own hydrogen, from a start that also touches an OH bonded to three La. A second learned potential made 192 further searches for saddles and relaxed 200 poses of the adsorbed gas. The path that is given began as the second potential's proposal. 9 of the lowest paths were then tried in DFT. The record gives one that runs downhill from the gas if there is one, and otherwise the lowest, preferring those without side reactions. Each saddle has a negative curvature in DFT, and was followed down on both sides. A lower path, or another reaction altogether, may exist. Any barrier between the gas and the path's start wasn't searched for in DFT.", "zero_point_terms": "They are harmonic, from the vibrations of 16 atoms at and around the reacting bonds, with all the others held. Each is for r²SCAN+rVV10's own states, and needn't suit a method whose value is between others. None is given for a value whose free molecule isn't wholly among those atoms.", "warnings": "The optimiser's points go through the program's interface for dynamics, which can warn of a trajectory's energy whenever the search jumps to an unrelated structure. A real change of electronic state at a given structure shows against its single point, and is then listed as a doubt."}, "known_errors": ["This sort of step missed our check against measurements. Against 4 measured apparent activation energies, of silanes with silica's OH and of water with Al–CH₃, with zero-point terms added, r²SCAN+rVV10 was off by 0.27 eV on average (31% of their mean size), and too low in 2. On the same structures the error was 0.26 eV (30%) in HSE06-D3(BJ), 0.28 eV (33%) in rev-vdW-DF2, 0.48 eV (56%) in RPBE. Of 5 differences over 0.3 eV between those cases, r²SCAN+rVV10 had the right sign in 3, and was off by 0.45 eV (55%) on average. One reference was measured in supercritical CO₂, and one is our slope through two measured rates. No barrier of a metal precursor, or on a nitride, was checked. As a rough test of energies, one molecule's ligand exchanges in r²SCAN+rVV10 released this share of a whole cycle's measured heat, which includes the film's condensation: 72% for Al₂O₃.", "In 97 random steps of this kind, searched with one potential, a second search with twice the tries found a path more than 0.1 eV lower, or one with no barrier, in 16, where barriers averaged 0.9 eV. Three slower ones hadn't ended, and neither search can find a mechanism that wasn't among its routes.", "On our structures, mostly of non-metals, VASP's single points repeated 133 of r²SCAN+rVV10's barriers to 0.008 eV on average (1% of their mean size), and 159 reaction energies to 0.012 eV (1%). A finer k-mesh moved such values by under 0.01 eV on average (under 1%), and by 0.17 eV at most.", "Energies are electronic ones, extrapolated to no smearing, with no zero-point, thermal or entropy terms and no spin–orbit coupling. They hold for this slab and coverage, and the slab's size wasn't varied for this case."], "doubts": ["Some of these results are doubtful; see the notes after them."], "reacting_bonds": {"site_and_mechanism": "at an OH bonded to three La, with that group's own hydrogen", "bonds_to_form": ["H94–N130", "Zr109–O91"], "bonds_to_break": ["O91–H94"], "bonds_free_to_break_or_stay": ["Zr109–N130"]}, "outcome": "One saddle was found on the path. The path's largest rise is from the path's end to the products apart.", "values": [{"quantity": "barrier", "definition": "The energy of the saddle less that of the adsorbed complex. The path itself starts 0.15 eV above the latter, and no barrier between those two was calculated.", "eV": {"r²SCAN+rVV10": 0.27, "HSE06-D3(BJ)": 0.28, "rev-vdW-DF2": 0.28, "RPBE": 0.28, "ωB97M-V": 0.31}, "agreement": "The slab's 4 methods with dispersion span 0.04 eV, or 15% of r²SCAN+rVV10's value.", "zero_point_term_to_add_eV": {"r²SCAN+rVV10": -0.09}}, {"quantity": "saddle's energy from the gas", "definition": "The energy of the saddle less that of the reactants apart. It's negative where the saddle lies below the gas's level.", "eV": {"r²SCAN+rVV10": -1.17, "HSE06-D3(BJ)": -1.37, "rev-vdW-DF2": -0.84, "RPBE": 1.35, "ωB97M-V": -1.12}, "agreement": "The slab's 4 methods with dispersion agree on the sign, and span 0.53 eV, or 45% of r²SCAN+rVV10's value. RPBE, without dispersion, has the opposite sign to r²SCAN+rVV10."}, {"quantity": "reverse barrier", "definition": "The energy of the saddle less that of the path's end.", "eV": {"r²SCAN+rVV10": 0.72, "HSE06-D3(BJ)": 0.85, "rev-vdW-DF2": 0.73, "RPBE": 0.92, "ωB97M-V": 0.84}, "agreement": "The slab's 4 methods with dispersion span 0.13 eV, or 18% of r²SCAN+rVV10's value.", "zero_point_term_to_add_eV": {"r²SCAN+rVV10": -0.13}}, {"quantity": "largest rise", "definition": "Each method's own largest rise from one state to a later one, between the reactants and the products, among the states that it calculated. In r²SCAN+rVV10 it's from the path's end to the products apart.", "eV": {"r²SCAN+rVV10": 0.54, "HSE06-D3(BJ)": 0.58, "rev-vdW-DF2": 0.44, "RPBE": 1.35, "ωB97M-V": 0.56}, "agreement": "The slab's 4 methods with dispersion span 0.14 eV, or 26% of r²SCAN+rVV10's value.", "zero_point_term_to_add_eV": {"r²SCAN+rVV10": -0.04}}, {"quantity": "adsorption energy", "definition": "The energy of the adsorbed complex less that of the reactants apart. It's negative where the gas binds. The value includes a change of the surface's own, in which La75–O91 parted. Only places near the reacting sites were searched.", "eV": {"r²SCAN+rVV10": -1.44, "HSE06-D3(BJ)": -1.65, "rev-vdW-DF2": -1.12, "RPBE": 1.06, "ωB97M-V": -1.42}, "agreement": "The slab's 4 methods with dispersion agree on the sign, and span 0.53 eV, or 37% of r²SCAN+rVV10's value. RPBE, without dispersion, has the opposite sign to r²SCAN+rVV10."}, {"quantity": "reaction energy", "definition": "The energy of the products apart less that of the reactants apart. It's negative where the step releases energy. The surface after was relaxed from this path's end, and may not be in its lowest form.", "eV": {"r²SCAN+rVV10": -1.36, "HSE06-D3(BJ)": -1.64, "rev-vdW-DF2": -1.13, "RPBE": -0.1, "ωB97M-V": -1.39}, "agreement": "The slab's 4 methods with dispersion agree on the sign, and span 0.51 eV, or 38% of r²SCAN+rVV10's value. RPBE, without dispersion, has the same sign as r²SCAN+rVV10."}, {"quantity": "reaction energy to the lowest product found", "definition": "The same equation's energy, to the lowest product of a separate search over sites and conformers, which a learned potential proposed and DFT relaxed. No path to that product was calculated. This case's series take this value. Its route or site, before it relaxed: at an OH bonded to two La, with the proton of a neighbour, an OH bonded to three La. In it O93 is bonded to Zr109, La74 and La78; O101 is bonded to H104, Zr109, La80 and La78.", "eV": {"r²SCAN+rVV10": -1.93, "HSE06-D3(BJ)": -2.2, "rev-vdW-DF2": -1.63, "RPBE": -0.11, "ωB97M-V": -2.0}, "agreement": "The slab's 4 methods with dispersion agree on the sign, and span 0.57 eV, or 30% of r²SCAN+rVV10's value. RPBE, without dispersion, has the same sign as r²SCAN+rVV10."}, {"quantity": "reaction energy before anything leaves", "definition": "The energy of the path's end less that of the reactants apart.", "eV": {"r²SCAN+rVV10": -1.89, "HSE06-D3(BJ)": -2.22, "rev-vdW-DF2": -1.57, "RPBE": 0.43, "ωB97M-V": -1.95}, "agreement": "The slab's 4 methods with dispersion agree on the sign, and span 0.65 eV, or 34% of r²SCAN+rVV10's value. RPBE, without dispersion, has the opposite sign to r²SCAN+rVV10."}, {"quantity": "desorption energy of what leaves", "definition": "The energy of the products apart less that of the path's end. It includes the surface's relaxation afterwards, and no barrier to it was searched for.", "eV": {"r²SCAN+rVV10": 0.54, "HSE06-D3(BJ)": 0.58, "rev-vdW-DF2": 0.44, "RPBE": -0.53, "ωB97M-V": 0.56}, "agreement": "The slab's 4 methods with dispersion agree on the sign, and span 0.14 eV, or 26% of r²SCAN+rVV10's value. RPBE, without dispersion, has the opposite sign to r²SCAN+rVV10.", "zero_point_term_to_add_eV": {"r²SCAN+rVV10": -0.04}}], "rate_constants": {"about": "log₁₀ of rates in s⁻¹ over one saddle at one site, by harmonic transition-state theory. Each takes its method's energies, and r²SCAN+rVV10's quantum vibrations of the atoms that the zero-point terms cover, with those under 50 cm⁻¹ raised to that. The spread is that of the methods with dispersion. It isn't the whole error, since tunnelling, other paths, anharmonic motion and the other atoms' entropy are left out. None is given where a barrier is too low for the theory, or from a molecule that the method binds by under 3kT. They haven't been checked against measurements, and aren't rates of growth or etching.", "tables": [{"of": "From the adsorbed complex over the saddle. The molecule can desorb instead, so this doesn't rank gases by how readily they react. Another stretch of the step rises by more than this barrier, so the whole step can be slower.", "rates": [{"celsius": 100, "log10_per_second": {"r²SCAN+rVV10": 9.9, "HSE06-D3(BJ)": 9.7, "rev-vdW-DF2": 9.7, "RPBE": null, "ωB97M-V": 9.4}, "spread_in_decades": 0.5}, {"celsius": 200, "log10_per_second": {"r²SCAN+rVV10": 10.4, "HSE06-D3(BJ)": 10.3, "rev-vdW-DF2": 10.3, "RPBE": null, "ωB97M-V": 10.0}, "spread_in_decades": 0.4}, {"celsius": 300, "log10_per_second": {"r²SCAN+rVV10": 10.7, "HSE06-D3(BJ)": 10.6, "rev-vdW-DF2": 10.6, "RPBE": null, "ωB97M-V": 10.4}, "spread_in_decades": 0.3}, {"celsius": 400, "log10_per_second": {"r²SCAN+rVV10": 10.9, "HSE06-D3(BJ)": 10.9, "rev-vdW-DF2": 10.9, "RPBE": null, "ωB97M-V": 10.7}, "spread_in_decades": 0.2}]}, {"of": "Backwards from the path's end over the saddle. The molecule can desorb instead, so this doesn't rank gases by how readily they react.", "rates": [{"celsius": 100, "log10_per_second": {"r²SCAN+rVV10": 3.6, "HSE06-D3(BJ)": 1.9, "rev-vdW-DF2": 3.4, "RPBE": null, "ωB97M-V": 2.0}, "spread_in_decades": 1.7}, {"celsius": 200, "log10_per_second": {"r²SCAN+rVV10": 5.2, "HSE06-D3(BJ)": 3.9, "rev-vdW-DF2": 5.1, "RPBE": null, "ωB97M-V": 4.0}, "spread_in_decades": 1.3}, {"celsius": 300, "log10_per_second": {"r²SCAN+rVV10": 6.3, "HSE06-D3(BJ)": 5.2, "rev-vdW-DF2": 6.2, "RPBE": null, "ωB97M-V": 5.3}, "spread_in_decades": 1.1}, {"celsius": 400, "log10_per_second": {"r²SCAN+rVV10": 7.1, "HSE06-D3(BJ)": 6.2, "rev-vdW-DF2": 7.0, "RPBE": null, "ωB97M-V": 6.2}, "spread_in_decades": 0.9}]}]}, "states": {"about": "All of these are r²SCAN+rVV10's, unless a key names another method. An atom's number is its place in the cell, and a bonded neighbour is any atom within about 1.3 times the sum of the covalent radii, which at a saddle can be a mere contact. Energies count from the surface before the step, with any arriving gas far away. An imaginary wavenumber is from DFT's curvature along a direction that the optimiser's model gave, so its size is a lower limit. Stiff vibrations are the harmonic ones above 1300 cm⁻¹, of the atoms around the reacting bonds alone. A slab's gap and edges are those of the whole thin slab at its k-points, surface states and underside included, so they aren't the material's own. Where a molecule has no bound empty level, its LUMO is a state of its box. The dipole is the whole cell's, and is positive where its positive end is on top.", "in_order": [{"state": "the surface before the step", "is": "a minimum", "lengths_Å": {"O91–H94": 0.96}, "stiff_vibrations_per_cm": [3016, 3847], "bonded_neighbours_Å": {"O91": "H94 0.96, La76 2.47, La79 2.61, La75 2.83", "H94": "O91 0.96"}, "bader_charges_e": {"O91": -1.31, "H94": 0.54}, "gap_eV": {"r²SCAN+rVV10": 3.76, "HSE06-D3(BJ)": 4.39}, "band_edges_from_the_vacuum_eV": {"r²SCAN+rVV10": {"highest_filled": -4.61, "lowest_empty": -0.85}, "HSE06-D3(BJ)": {"highest_filled": -5.22, "lowest_empty": -0.83}}, "dipole_e_Å": 0.69}, {"state": "the arriving gas", "is": "a molecule of ZrC₁₁H₂₃N₃", "lengths_Å": {"Zr109–N130": 2.07}, "bonded_neighbours_Å": {"Zr109": "N139 2.06, N121 2.06, N130 2.07, C113 2.54, C114 2.56, C112 2.57, C111 2.59, C110 2.59", "N130": "C129 1.44, C131 1.45, Zr109 2.07"}, "bader_charges_e": {"Zr109": 2.31, "N130": -1.25}, "homo_lumo_gap_eV": {"r²SCAN+rVV10": 3.54, "HSE06-D3(BJ)": 4.41}}, {"state": "the adsorbed complex", "is": "a minimum off the path, the lowest that was found with the gas whole, which may lie at another site", "energy_eV": -1.44, "lengths_Å": {"Zr109–N130": 2.06, "Zr109–O91": 2.19, "H127–La75": 2.72}, "bonded_neighbours_Å": {"La75": "O82 2.32, O89 2.41, O69 2.41, O70 2.47, O65 2.56, O87 2.56", "O91": "H94 0.97, Zr109 2.19, La76 2.74, La79 2.79", "Zr109": "N130 2.06, N139 2.25, N121 2.25, O91 2.19, C111 2.52, C110 2.54, C112 2.55, C114 2.57, C113 2.57, C129 2.84", "H127": "C122 1.10", "N130": "C131 1.44, C129 1.44, Zr109 2.06"}, "bader_charges_e": {"La75": 2.11, "O91": -1.3, "Zr109": 2.39, "H127": -0.04, "N130": -1.2, "sum over the atoms from the gas": -0.02}, "gap_eV": {"r²SCAN+rVV10": 3.06, "HSE06-D3(BJ)": 3.75}, "dipole_e_Å": 0.3, "other_bonds_since_the_reactants": "La75–O91 parted"}, {"state": "the path's start", "is": "a minimum", "energy_eV": -1.29, "lengths_Å": {"H94–N130": 1.92, "Zr109–O91": 2.34, "O91–H94": 0.98, "Zr109–N130": 2.21}, "other_bonds_since_the_reactants": "La75–O91 parted"}, {"state": "the saddle", "is": "a saddle", "energy_eV": -1.17, "lengths_Å": {"H94–N130": 1.37, "Zr109–O91": 2.19, "O91–H94": 1.15, "Zr109–N130": 2.38}, "angles_deg": {"O91–H94–N130": 150, "Zr109–N130–H94": 67, "H94–O91–Zr109": 77, "N130–Zr109–O91": 64}, "imaginary_wavenumber_per_cm": 774, "bonded_neighbours_Å": {"O91": "H94 1.15, Zr109 2.19, La79 2.54, La76 2.62", "H94": "O91 1.15, Zr109 2.24", "Zr109": "N121 2.10, N139 2.12, N130 2.38, O91 2.19, H94 2.24, C113 2.53, C111 2.54, C110 2.54, C114 2.55, C112 2.55", "N130": "C131 1.45, C129 1.45, Zr109 2.38"}, "bader_charges_e": {"O91": -1.36, "H94": 0.54, "Zr109": 2.37, "N130": -1.22}, "gap_eV": {"r²SCAN+rVV10": 3.1, "HSE06-D3(BJ)": 3.91}, "dipole_e_Å": 0.31, "other_bonds_since_the_reactants": "La75–O91 parted"}, {"state": "the path's end", "is": "a minimum", "energy_eV": -1.89, "lengths_Å": {"H94–N130": 1.02, "Zr109–O91": 1.94, "O91–H94": 3.63, "Zr109–N130": 4.13}, "bonded_neighbours_Å": {"O91": "Zr109 1.94, La79 2.54, La76 2.60", "H94": "N130 1.02", "Zr109": "O91 1.94, N139 2.10, N121 2.13, C114 2.50, C110 2.53, C113 2.54, C111 2.61, C112 2.62", "N130": "H94 1.02, C131 1.45, C129 1.45"}, "bader_charges_e": {"O91": -1.32, "H94": 0.38, "Zr109": 2.35, "N130": -1.06}, "gap_eV": {"r²SCAN+rVV10": 3.56, "HSE06-D3(BJ)": 4.24}, "dipole_e_Å": 0.35, "other_bonds_since_the_reactants": "La75–O91 parted"}, {"state": "the surface after the step", "is": "a minimum", "lengths_Å": {"Zr109–O91": 1.93}, "stiff_vibrations_per_cm": [2973], "bonded_neighbours_Å": {"O91": "Zr109 1.93, La76 2.54, La79 2.55", "Zr109": "O91 1.93, N139 2.10, N121 2.13, C114 2.52, C110 2.53, C113 2.56, C111 2.60, C112 2.62"}, "bader_charges_e": {"O91": -1.32, "Zr109": 2.35}, "gap_eV": {"r²SCAN+rVV10": 3.58, "HSE06-D3(BJ)": 4.23}, "band_edges_from_the_vacuum_eV": {"r²SCAN+rVV10": {"highest_filled": -4.66, "lowest_empty": -1.08}, "HSE06-D3(BJ)": {"highest_filled": -5.23, "lowest_empty": -1.0}}, "dipole_e_Å": 0.46, "other_bonds_since_the_reactants": "La75–O91 parted"}, {"state": "the leaving gas", "is": "a molecule of C₂H₇N", "lengths_Å": {"H94–N130": 1.01}, "bonded_neighbours_Å": {"H94": "N130 1.01", "N130": "H94 1.01, C129 1.45, C131 1.45"}, "bader_charges_e": {"H94": 0.34, "N130": -1.03}, "homo_lumo_gap_eV": {"r²SCAN+rVV10": 5.15, "HSE06-D3(BJ)": 5.6}}]}, "structures": {"about": "Positions in Å of the reacting groups and the atoms that hold them, with the vacuum along +z. The slab is periodic in its plane, so two bonded atoms may be printed a cell apart. The minima and saddles are r²SCAN+rVV10's.", "the path's start": "La76 0.04 4.68 16.28; La79 3.67 4.55 15.84; O91 2.12 4.26 17.85; H94 2.13 3.29 18.00; Zr109 2.59 4.28 20.14; C110 1.34 6.53 20.29; C111 1.94 6.33 21.55; C112 1.34 5.21 22.16; C113 0.36 4.70 21.27; C114 0.35 5.53 20.12; H115 1.60 7.29 19.57; H116 2.74 6.91 21.98; H117 1.59 4.79 23.12; H118 -0.27 3.84 21.44; H119 -0.29 5.43 19.25; C120 5.30 4.50 19.01; N121 4.34 5.37 19.65; C122 4.97 6.61 20.05; H123 5.69 4.93 18.06; H124 6.18 4.30 19.64; H125 4.87 3.52 18.77; H126 5.52 7.07 19.21; H127 5.70 6.46 20.86; H128 4.23 7.33 20.39; C129 0.58 1.93 19.26; N130 1.96 2.24 19.60; C131 2.65 1.00 19.91; H132 0.50 1.19 18.44; H133 0.04 1.48 20.12; H134 0.03 2.82 18.95; H135 2.21 0.47 20.76; H136 2.58 0.30 19.06; H137 3.70 1.19 20.14; C138 4.90 3.79 22.31; N139 3.68 3.34 21.68; C140 3.00 2.44 22.59; H141 5.56 2.95 22.56; H142 4.70 4.33 23.25; H143 5.45 4.47 21.66; H144 3.57 1.51 22.76; H145 2.86 2.90 23.59; H146 2.02 2.16 22.22", "the saddle": "La76 0.04 4.69 16.33; La79 3.65 4.54 15.90; O91 2.10 4.17 17.87; H94 1.92 3.10 18.26; Zr109 2.42 4.39 20.02; C110 1.19 6.61 20.28; C111 1.80 6.34 21.53; C112 1.18 5.21 22.09; C113 0.20 4.75 21.18; C114 0.20 5.63 20.07; H115 1.46 7.40 19.59; H116 2.60 6.90 21.99; H117 1.44 4.75 23.04; H118 -0.43 3.89 21.32; H119 -0.45 5.57 19.20; C120 5.19 4.58 19.09; N121 4.21 5.46 19.70; C122 4.84 6.68 20.15; H123 5.65 5.04 18.20; H124 6.01 4.34 19.79; H125 4.75 3.63 18.79; H126 5.44 7.14 19.35; H127 5.53 6.50 21.00; H128 4.10 7.41 20.48; C129 0.28 1.88 19.28; N130 1.68 2.25 19.30; C131 2.49 1.06 19.52; H132 0.08 1.06 18.57; H133 -0.08 1.53 20.26; H134 -0.34 2.73 18.98; H135 2.21 0.52 20.43; H136 2.37 0.35 18.69; H137 3.55 1.33 19.64; C138 4.51 3.71 22.30; N139 3.38 3.25 21.52; C140 2.64 2.30 22.33; H141 5.16 2.88 22.61; H142 4.18 4.21 23.24; H143 5.11 4.43 21.75; H144 3.21 1.37 22.50; H145 2.40 2.71 23.32; H146 1.70 2.02 21.85", "the path's end": "La76 0.07 4.68 16.36; La79 3.65 4.55 15.87; O91 2.12 4.16 17.86; H94 -0.97 2.51 18.82; Zr109 2.46 4.50 19.74; C110 1.28 6.66 20.32; C111 1.91 6.32 21.54; C112 1.33 5.13 22.01; C113 0.33 4.73 21.10; C114 0.28 5.69 20.06; H115 1.51 7.52 19.70; H116 2.71 6.85 22.02; H117 1.63 4.59 22.90; H118 -0.27 3.83 21.13; H119 -0.39 5.70 19.21; C120 5.38 4.69 19.00; N121 4.35 5.48 19.64; C122 4.95 6.65 20.24; H123 5.95 5.29 18.27; H124 6.10 4.26 19.72; H125 4.97 3.84 18.44; H126 5.56 7.20 19.49; H127 5.62 6.40 21.07; H128 4.19 7.34 20.60; C129 -1.84 1.08 19.97; N130 -0.68 1.84 19.53; C131 0.36 0.99 18.97; H132 -2.30 0.44 19.19; H133 -1.56 0.43 20.80; H134 -2.61 1.76 20.34; H135 0.72 0.30 19.75; H136 0.03 0.38 18.12; H137 1.20 1.62 18.68; C138 3.80 1.75 20.16; N139 2.78 2.64 20.67; C140 2.15 1.99 21.80; H141 3.36 0.82 19.76; H142 4.51 1.45 20.95; H143 4.40 2.21 19.37; H144 1.84 0.97 21.54; H145 2.84 1.90 22.65; H146 1.26 2.52 22.13"}, "notes_on_the_results": {"doubts": ["This path's product lies 0.6 eV above the lowest that was found in r²SCAN+rVV10, so the rise to it is this path's alone, and the step's may be far lower."]}, "run_times": ["search for the step's paths with the learned potential PET-MAD and D3(BJ) (146 atoms): 7,389 s on 16 vCPUs (AMD EPYC).", "first guesses at the step's saddles with the learned potential PET-MAD and D3(BJ) (146 atoms): 808 s on 16 vCPUs (AMD EPYC).", "searches for saddles and their ends with a learned potential, and not DFT, 3 runs (146 atoms): 19 to 408 s each on one shared H100.", "turning groups about their bonds, with no energies: 5 s on 4 vCPUs (AMD EPYC).", "relaxations with a learned potential, and not DFT, 2 runs (136 to 146 atoms): 36 to 71 s each on one shared H100.", "checks of the proposed structures with the learned potential PET-MAD and D3(BJ), 2 runs (146 atoms): 126 to 718 s each on 8 vCPUs (AMD EPYC, Intel Xeon).", "r²SCAN+rVV10 relaxation in our DFT code, with the learned potential PET-MAD choosing the steps, 10 runs (108 to 146 atoms): 58 to 348 s each on 16 vCPUs (AMD EPYC, Intel Xeon).", "r²SCAN+rVV10 single point in our DFT code, with a search for lower electronic states, 13 runs (108 to 146 atoms): 65 to 319 s each on 16 vCPUs (AMD EPYC, AMD EPYC 9755, AMD EPYC 9R45, Intel Xeon, Intel Xeon 6975P-C).", "r²SCAN+rVV10 relaxation of a molecule in our DFT code, with the learned potential PET-MAD choosing the steps (38 atoms): 38 s on 16 vCPUs (AMD EPYC).", "r²SCAN+rVV10 single point of a molecule in our DFT code, with a search for lower electronic states (38 atoms): 39 s on 16 vCPUs (AMD EPYC).", "r²SCAN+rVV10 search for saddles and their ends in our DFT code, with the learned potential PET-MAD choosing the steps (146 atoms): 3,239 s on 16 vCPUs (Intel Xeon).", "search for the lowest product with the learned potential PET-MAD and D3(BJ) (146 atoms): 1,022 s on 16 vCPUs (AMD EPYC).", "r²SCAN+rVV10 relaxation of a molecule in our DFT code, with the learned potential PET-MAD choosing the steps, 2 runs (10 atoms): 29 to 50 s each on 8 vCPUs (AMD EPYC, Intel Xeon).", "r²SCAN+rVV10 single point of a molecule in our DFT code, with a search for lower electronic states, 2 runs (10 atoms): 22 to 52 s each on 8 vCPUs (AMD EPYC, Intel Xeon).", "rev-vdW-DF2 single point in our DFT code, with a search for lower electronic states, 2 runs (108 to 136 atoms): 65 to 88 s each on 16 vCPUs (AMD EPYC, Intel Xeon).", "RPBE single point in our DFT code, with a search for lower electronic states, 2 runs (108 to 136 atoms): 53 to 69 s each on 16 vCPUs (AMD EPYC, Intel Xeon).", "HSE06-D3(BJ) single point in our DFT code, with a search for lower electronic states (136 atoms): 442 s on 16 vCPUs (Intel Xeon).", "ωB97M-V single point in our DFT code, with a search for lower electronic states (136 atoms): 1,813 s on 16 vCPUs (Intel Xeon).", "rev-vdW-DF2 single point of a molecule in our DFT code, with a search for lower electronic states (38 atoms): 43 s on 16 vCPUs (Intel Xeon).", "RPBE single point of a molecule in our DFT code, with a search for lower electronic states (38 atoms): 23 s on 16 vCPUs (Intel Xeon).", "HSE06-D3(BJ) single point of a molecule in our DFT code, with a search for lower electronic states (38 atoms): 10 s on one H200.", "ωB97M-V single point of a molecule in our DFT code, with a search for lower electronic states (38 atoms): 20 s on one H200.", "rev-vdW-DF2 single point of a molecule in our DFT code, with a search for lower electronic states (10 atoms): 35 s on 8 vCPUs (Intel Xeon).", "RPBE single point of a molecule in our DFT code, with a search for lower electronic states (10 atoms): 19 s on 8 vCPUs (Intel Xeon).", "HSE06-D3(BJ) single point of a molecule in our DFT code, with a search for lower electronic states (10 atoms): 43 s on 8 vCPUs (Intel Xeon).", "ωB97M-V single point of a molecule in our DFT code, with a search for lower electronic states (10 atoms): 129 s on 8 vCPUs (Intel Xeon).", "HSE06-D3(BJ) single point in our DFT code, with a search for lower electronic states (108 atoms): 20 s on one H200.", "ωB97M-V single point in our DFT code, with a search for lower electronic states (108 atoms): 35 s on one H200.", "rev-vdW-DF2 single points on 4 structures in our DFT code, with a search for lower electronic states (146 atoms): 374 s on 16 vCPUs (Intel Xeon).", "RPBE single points on 4 structures in our DFT code, with a search for lower electronic states (146 atoms): 250 s on 16 vCPUs (Intel Xeon).", "HSE06-D3(BJ) single points on 4 structures in our DFT code, with a search for lower electronic states (146 atoms): 2,128 s on 16 vCPUs (Intel Xeon).", "ωB97M-V single points on 4 structures in our DFT code, with a search for lower electronic states (146 atoms): 4,483 s on 16 vCPUs (AMD EPYC).", "r²SCAN+rVV10 force constants by finite differences in our DFT code, 6 runs (38 to 146 atoms): 270 to 2,617 s each on 16 vCPUs (AMD EPYC, Intel Xeon).", "r²SCAN+rVV10 force constants by finite differences in our DFT code (10 atoms): 422 s on 8 vCPUs (Intel Xeon)."]}